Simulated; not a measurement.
{"formula": "Ba2Ta2O7", "space_group": "Imma", "property": "quasiparticle band gap", "method": {"name": "G₀W₀ from r²SCAN, without phonons or spin–orbit coupling, but for the values that name the coupling", "program": "dft", "known_error": "In our tests on 47 oxides of early transition metals, G₀W₀ from r²SCAN was nearly always too wide: by 0.3 eV on average against ten band gaps, and by 1.2 against 37 edges of absorption. With Ti, V or Cr that is probably partly because our basis is incomplete."}, "notes": ["For the gap with spin–orbit coupling, each band edge is moved as the coupling moves it in r²SCAN.", "Excitons absorb light below this gap: by some tens of meV in a covalent semiconductor, by up to several tenths of an eV in an oxide, and by 1 to 4 eV where molecular ions or separate groups, such as NO₂⁻ or VO₄³⁻, hold them.", "The DFT code gives the quasiparticle levels, and our own scripts extrapolate them in plane waves and k-points and interpolate them onto a denser mesh of k-points.", "Coordinates of k are in the reciprocal axes of the conventional cell."], "structure": {"cell": {"a": 7.647, "b": 10.698, "c": 7.971}, "sites": [["Ba", "4a", 0, 0, 0], ["Ba", "4c", 0.25, 0.25, 0.25], ["Ta", "4b", 0, 0, 0.5], ["Ta", "4d", 0.25, 0.25, 0.75], ["O", "4e", 0, 0.25, 0.8358], ["O", "8h", 0, 0.0906, 0.2901], ["O", "16j", 0.1895, 0.1187, 0.5821]], "relaxed_in": "r²SCAN", "starting_structure": "a calculated one from the Materials Project"}, "values": {"band_gap_eV": 4.92, "gap_type": "indirect", "valence_top_at": "zone-boundary point k = (0.5, 0, 0.5)", "conduction_bottom_at": "Γ", "least_direct_gap_eV": 5.21, "least_direct_gap_at": "near k = (0, 0, 0.17)", "numerical_error_eV": 0.08, "quasiparticle_weight_at_valence_top": 0.76, "quasiparticle_weight_at_conduction_bottom": 0.8, "gap_between_the_same_states_in_r²SCAN_eV": 3.48, "gap_between_the_same_states_with_bare_exchange_eV": 13.5, "band_gap_with_spin_orbit_eV": 4.79, "least_direct_gap_with_spin_orbit_eV": 5.07}, "ground_state": {"method": "r²SCAN", "program": "dft", "energy_above_hull_meV_per_atom": 52, "band_gap_eV": 3.48, "band_gap_with_spin_orbit_eV": 3.35, "magnetic_order": "none"}, "notes_on_the_results": {"notes": ["On 16 k-points, with the screening and the empty bands cut off at 100 eV, G₀W₀'s gap is an unconverged 4.57 eV. Extrapolating the mesh, from 8 and 16 points, changes that by +0.02 eV. Extrapolating the basis, by runs with harder PAW files and cutoffs of up to 260 eV on a coarser mesh, and by a remainder that is fitted to higher cutoffs in small cells, changes it by +0.33 eV. The numerical error is about ±0.08 eV, mostly from the basis.", "The remaining notes are on the crystal's structure and ground state.", "Another structure of this formula, one from the Materials Project in space group Cmcm, lies 38 meV per atom below the crystal."]}, "run_times": {"this_property": ["G₀W₀@r²SCAN quasiparticle energies with their ground state, 4 runs (22 atoms): from 16 s (1 k-point, 828 bands, 100 eV screening cutoff) to 68 s (2×2×2 k-mesh, 828 bands, 100 eV screening cutoff) on 4 vCPUs (Intel Xeon), summing to 2.8 min.", "G₀W₀@r²SCAN quasiparticle energies with their ground state, 2 runs (22 atoms): 39 s (16 k-points, 828 bands, 100 eV screening cutoff) and 57 s (1 k-point, 3,220 bands, 260 eV screening cutoff) on 16 vCPUs (Intel Xeon).", "r²SCAN single point with band energies (22 atoms, 3×3×3 k-mesh, bands at 1 k-point): 10 s on 4 vCPUs (Intel Xeon).", "r²SCAN+SOC single point with band energies (22 atoms, 3×3×3 k-mesh, with a search for the band edges over many further k-points): 29 s on 16 vCPUs (Intel Xeon).", "Together these used 45 vCPU-minutes."]}}